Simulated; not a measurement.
{"formula": "K2CuRhCl6", "space_group": "Fm-3m", "property": "Bader charges", "method": {"name": "r²SCAN, with Bader's analysis of the density", "program": "our DFT code", "known_error": "In our tests on over 100 crystals, our DFT code's and VASP's mean charges of an element differed by 0.01 e in the median, and by about 0.3 e at most, in perchlorates, where our DFT code's match a calculation with all the electrons."}, "notes": ["A Bader charge is not an oxidation state: in a salt it's usually smaller, and in an alloy it also counts how the atoms share the space.", "Our own script averages the atoms' charges, and gives any maximum of the density on a bond between two like atoms of a non-metal or metalloid to those atoms.", "The remaining notes are on the crystal's structure and ground state.", "r²SCAN binds monovalent Cu in halides too weakly against divalent Cu and the metal, by 0.3 to 0.5 eV for each Cu atom in our tests against measurement. So it makes the real CuCl, CuBr and CuI unstable, and halides with less Cu too stable.", "r²SCAN puts Cu's and Ag's filled d levels too high, so such a compound's gap is typically 1 to 2 eV too narrow, and can close."], "structure": {"cell": {"a": 9.672}, "sites": [["K", "8c", 0.25, 0.25, 0.25], ["Cu", "4a", 0, 0, 0], ["Rh", "4b", 0.5, 0.5, 0.5], ["Cl", "24e", 0.2537, 0, 0]], "relaxed_in": "r²SCAN", "starting_structure": "a calculated one from the Alexandria database"}, "values": {"mean_charges_e": {"K": 0.89, "Cu": 0.86, "Rh": 0.96, "Cl": -0.6}, "mean_basin_volumes_Å3": {"K": 21.0, "Cu": 11.0, "Rh": 13.7, "Cl": 26.6}}, "ground_state": {"method": "r²SCAN", "program": "our DFT code", "energy_above_hull_meV_per_atom": 19, "magnetic_order": "none"}, "run_times": {"this_property": ["Our DFT code, r²SCAN single point with Bader charges (10 atoms, 6×6×6 k-mesh): 16 s on 4 vCPUs (Intel Xeon)."]}}